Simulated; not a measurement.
{"film": "amorphous In–Ga–Zn oxide (In:Ga:Zn = 3:1:1)", "defect": "one H in an oxygen vacancy", "method": "Plane-wave PAW DFT in VASP 6.6.1, with the potentials In_d, Ga_d_GW, Zn, O and H, at 450 eV, in a periodic amorphous cell of about 72 metal atoms, made self-consistent at the one k-point (¼, ¼, ¼). Each run begins with a rough one in PBEsol, which in a charged cell gives a BRMIX warning, as it starts from neutral atoms. Every run is a single point at a structure that r²SCAN relaxed in our DFT code, in a cell that a learned potential had quenched. A defect's structure is a minimum from a search about one site. It needn't be the lowest there, nor its charge the stable one. The cell has one defect for about 100 O, and a uniform background cancels any charge. Its O are matched to the perfect film's by the least movement, which also names any vacant site, and a distance from the defect is from the nearest of that site and its H. r²SCAN and LAK are meta-GGAs, and HSE06 is a screened hybrid. A quadrupole coupling, as NMR sees it, is C_Q = eQV_zz/h, where V_zz is the largest principal value in size of the electric field gradient at the nucleus, with the atoms at rest and no spin. η is that tensor's asymmetry, from 0 to 1, and near 1 the sign of C_Q means little. Q is 2.85783 for ²H, −25.58 for ¹⁷O, 772 for ¹¹⁵In, 107 for ⁷¹Ga and 122 for ⁶⁷Zn, in mb (Pyykkö, Mol. Phys. 116, 1328, 2018), the last good to 8%. The cores are frozen, so their polarisation is left out. The atoms described are any H, any hydroxyl's O, the nearest metal to any H on metal and, where electrons are trapped, the nearby metal or pair of metals whose spheres gain most s electrons in r²SCAN. Beside an H, those must also match the metals that hold the electrons in our DFT code. If that leaves no O or no metal, the most changed one is added, which is that within 4 Å whose 1s level the defect moves most, up or down. In, Ga and Zn count as bonded to O within 2.65, 2.35 and 2.5 Å, and to H within 2.45, 2.2 and 2.25, and H to O within 1.3.", "film's_making": "The film is modelled by 8 cubic, periodic and stoichiometric cells of 168 atoms, with no surface and no hydrogen of their own. A learned potential cooled each from a melt, at 10 K/ps from 1,900 to 700 K, at no pressure. r²SCAN relaxed the cells to zero pressure, though a cube keeps a shear stress of about 1 GPa, and aged them: it put a vacancy (neutral, and +2) or a proton at each O, or a hydride beside each metal atom, relaxed, undid that and relaxed again, and kept any form that was over 0.04 eV lower with no O–O or metal–metal bond. A wider search can still find lower ones. A sputtered or ALD film isn't made so, and its structure may differ.", "known_errors": "Against PySCF's r²SCAN with all electrons in 11 small molecules, the gradients at In, Ga and Zn were on average 10 to 12% too small with the usual potentials, and 2 to 4% with semicore ones, which free the next s and p shells. With either they were about 4% too small at O, and 3% too large at H. In four cells of amorphous InGaZnO₄, semicore potentials raised In's by 10%, Ga's by 9% and Zn's by 4%. No value here is corrected for that. In five defects' cells with the usual potentials, a cutoff of 600 eV or four k-points moved an element's in r²SCAN by under 1% on average. No larger cell was tried, and no second code has repeated a film.", "lab_check": "Against seven measured couplings of Zn, Ga and O in crystalline oxides and hydroxides, r²SCAN's median miss was 20%, which misses our bar of 15%, LAK's 20% and HSE06's 18%. r²SCAN's were 20 to 26% too small at three Ga, 43% at the one Zn, and up to 17% too large at three O. With semicore potentials, which we tried afterwards, its median miss was 18%. We found none at In or H, or in a film.", "series": "Quadrupole couplings: single H atoms in oxygen vacancies in amorphous In–Ga–Zn oxide (In:Ga:Zn = 3:1:1)", "cell": {"name": "cell 1, site 112", "atoms_with_no_defect": "In42 Ga14 Zn14 O98", "side_Å": 13.01, "film's_density_g/cm³": 6.27}, "charge": "+1", "hydrogen_is": "H on metal", "metals_about_the_vacant_site_in_the_perfect_film": "In2Ga", "atoms_within_4_Å_of_the_defect_or_described_below,_by_their_numbers_in_this_cell,_xyz_in_Å": "the vacant site: 0.05 -0.63 -0.18; H 167: 0.00 0.00 0.00; Ga 52: 0.06 -0.30 -1.72; In 41: 1.50 0.37 1.12; O 151: 1.35 -1.74 -1.29; O 129: -1.74 -0.99 -1.52; O 131: -0.02 1.60 -2.01; In 12: -2.25 -1.72 0.35; O 108: 0.41 -0.49 2.75; O 147: 2.43 -1.59 1.10; O 87: 2.76 0.78 -0.58; O 150: -0.52 -3.20 1.20; O 81: 1.33 2.53 1.06; O 71: -1.67 2.53 0.53; O 99: -2.50 -0.41 1.88; In 37: 1.45 -3.42 0.33; Ga 44: -1.18 2.85 -1.22; O 101: 0.06 -0.99 -3.58; In 22: 3.48 -1.33 -0.85; In 1: 2.08 2.97 -0.96; In 39: 0.38 -2.58 3.21; O 82: 0.03 -3.74 -2.57; Ga 54: -1.04 0.02 3.79; In 23: -3.12 1.68 1.71; In 9: 1.58 -2.50 -3.31", "nuclei": [{"nucleus": "²H of atom 167", "is": "an H on metal", "neighbours_(and_how_many_O_each_metal_has)": "Ga at 1.74 Å (4 O), In at 1.91 Å (5 O); nearest O at 2.52 and 2.55 Å", "C_Q_MHz": {"r²SCAN": 0.056, "LAK": 0.058, "HSE06": 0.058}, "η": {"r²SCAN": 0.39, "LAK": 0.39, "HSE06": 0.4}}, {"nucleus": "¹⁷O of atom 129", "is": "the most changed O within 4 Å", "neighbours_(and_how_many_O_each_metal_has)": "Ga at 1.94 Å (4 O), In at 2.07 Å (5 O), In at 2.24 Å (5 O), In at 2.39 Å (6 O)", "from_the_defect_Å": 2.27, "in_the_perfect_film": "Ga at 1.89 Å (4 O), In at 2.10 Å (5 O), In at 2.18 Å (5 O), In at 2.44 Å (7 O)", "moved_from_there_Å": 0.33, "in_the_perfect_film_in_r²SCAN": {"C_Q_MHz": 2.06, "η": 0.5}, "C_Q_MHz": {"r²SCAN": 2.44, "LAK": 2.31, "HSE06": 2.56}, "η": {"r²SCAN": 0.55, "LAK": 0.54, "HSE06": 0.55}}, {"nucleus": "⁷¹Ga of atom 52", "is": "the nearest metal to an H on metal", "neighbours": "O at 1.93, 1.94, 1.98 and 1.98 Å; H at 1.74 Å; nearest metal In at 3.12 Å", "from_the_defect_Å": 1.58, "in_the_perfect_film": "O at 1.83, 1.84, 1.88 and 1.89 Å; nearest metal In at 3.08 Å", "moved_from_there_Å": 0.48, "in_the_perfect_film_in_r²SCAN": {"C_Q_MHz": 22.2, "η": 0.43}, "C_Q_MHz": {"r²SCAN": 12.7, "LAK": 12.9, "HSE06": 13.2}, "η": {"r²SCAN": 0.41, "LAK": 0.4, "HSE06": 0.39}}], "other_atoms_within_4_Å": {"columns": "the atom (and its neighbours), its distance from the defect in Å, C_Q in MHz in the perfect film in r²SCAN, the same here in r²SCAN, LAK and HSE06, and η here in r²SCAN", "rows": ["In 41 (5 O and 1 H, was 6 O) 1.91 117 -88 -86 -95 0.37", "O 151 (In3Ga, was In3Zn) 2.04 3.69 -3.52 -3.46 -3.58 0.66", "O 131 (Ga2Zn) 2.58 3.66 -4.26 -4.06 -4.44 0.85", "In 12 (5 O) 2.59 220 334 332 352 0.12", "O 108 (In3Ga) 2.82 3.13 3.81 3.58 3.97 0.38", "O 147 (In3Ga) 2.86 -2.40 -1.86 -1.79 -1.92 0.25", "O 87 (In3Zn) 2.93 2.41 2.31 -2.16 2.56 0.99", "O 150 (In3Ga) 2.97 -2.18 -1.84 -1.78 -1.85 0.37", "O 81 (In4) 3.05 2.45 2.31 2.08 2.50 0.52", "O 71 (In2Ga) 3.08 5.51 5.49 5.03 5.75 0.39", "O 99 (In3) 3.16 4.18 3.99 3.77 4.18 0.72", "In 37 (6 O) 3.16 171 152 150 160 0.25", "Ga 44 (4 O) 3.32 -14.2 -13.4 -13.3 -13.9 0.98", "O 101 (In3Ga) 3.42 3.16 -1.77 -1.72 -1.75 0.36", "In 22 (6 O) 3.57 -301 -167 -166 -179 0.24", "In 1 (6 O) 3.75 200 -185 -184 -196 0.79", "In 39 (6 O) 3.92 160 -164 -162 -173 0.95", "O 82 (In3) 3.92 -3.02 -2.15 -2.07 -2.21 0.55", "Ga 54 (4 O) 3.93 -16.9 -18.0 -18.2 -18.7 0.73", "In 23 (5 O) 3.94 167 230 228 243 0.50", "In 9 (5 O) 3.96 154 307 304 324 0.33"]}, "run_times": ["r²SCAN ground state, with core levels and field gradients, in VASP, 2 runs (168 atoms): 529 to 654 s each on 16 vCPUs (AMD EPYC, Intel Xeon).", "LAK ground state, with core levels and field gradients, in VASP (168 atoms): 1,132 s on 16 vCPUs (AMD EPYC).", "HSE06 ground state, with core levels and field gradients, in VASP (168 atoms): 2,405 s on 16 vCPUs (AMD EPYC)."]}